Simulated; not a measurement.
{"formula": "ZrTe3O8", "space_group": "Ia-3", "property": "the electronic and static permittivities, Born charges and optical vibrations at Γ", "method": {"name": "the dielectric response, starting from the crystal as relaxed in LDA", "program": "our DFT code", "run_in": "LDA", "as_run": ["Our DFT code calculated the response to a field and the vibrations at Γ by perturbation theory in LDA, for the relaxed crystal."], "by_quantity": ["birefringence: LDA, of the electrons alone, at long wavelengths; in size", "refractive index: LDA, of the electrons alone, at long wavelengths"], "in_general": "Perturbation theory gives the electronic permittivity and, except in most magnets, the Born charges. Where it can't take the ground state's functional, another stands in. Harmonic vibrations give the ions' part. Against measurements, r²SCAN's electronic permittivity was typically 5% off (HSE06's 2%), at worst 31% high or 66% low, and the top frequency 3%. Across 120 crystals, r²SCAN's static permittivity was typically 4% off below 20, and 21% above. Our DFT code gives the electrons' response and force constants. A repeat uses VASP. Our own scripts take slopes where runs give only forces or Berry phases, impose symmetry and sum rules, find the modes, and apply Gonze and Lee's formulas."}, "notes": ["Our DFT code calculated the response to a field and the vibrations at Γ by perturbation theory in LDA, for the relaxed crystal."], "structure": {"cell": {"a": 11.012}, "sites": [["Zr", "8a", 0, 0, 0], ["Te", "24d", 0.2183, 0, 0.25], ["O", "16c", 0.1695, 0.1695, 0.1695], ["O", "48e", 0.0678, 0.1333, 0.6124]], "relaxed_in": "LDA", "starting_structure": "a measured one from the Crystallography Open Database"}, "values": {"electronic_permittivity": 5.2, "static_permittivity": 69.7, "refractive_index": 2.281, "birefringence": 0, "lowest_optical_vibration_at_Γ_in_cm⁻¹": 24, "highest_vibration_at_Γ_without_the_longitudinal_shift_in_cm⁻¹": 849, "highest_vibration_at_Γ_with_the_longitudinal_shift_in_cm⁻¹": 849}, "notes_on_the_results": {"notes": ["Electronic permittivity ε∞, with the ions held: 5.20. Well below the gap and above the vibrations, the mean gives a refractive index of 2.281.", "Born charges in e, as means over directions: Zr +6.20, Te +4.58 (principal values +3.30, +4.06 and +6.39), O1 −2.54 (principal values −3.30, −3.30 and −1.01), O2 −2.48 (principal values −4.19, −2.04 and −1.21).", "Static permittivity, with the ions free and the cell held: 69.7. Of the 64.5 that the ions add to the mean, 42.0 comes from the vibration at 44 cm⁻¹ (kinetic energy 83% Te) and 6.14 from that at 109 cm⁻¹ (59% O, 29% Te and 11% Zr). The polar vibrations' mean frequency, weighted by what each adds and taken over inverse squares, is 53 cm⁻¹.", "Optical vibrations at Γ, without the longitudinal shift, run from 24 to 849 cm⁻¹, and number 141. The lowest one's kinetic energy is 93% Te, and the highest one's 95% O. With the field that a long polar wave brings, the polar vibrations reach 793 cm⁻¹ at most, so the highest frequency is still the 849 of one that isn't polar."]}, "run_times": {"this_calculation": ["Our DFT code, LDA DFPT Γ-point phonons, permittivity and Born charges with their ground state (48 atoms, 3×3×3 k-mesh, 3×3×3 k-mesh for the density and further k-points of its own for the field's response): 2.8 min on 16 vCPUs (Intel Xeon)."]}}